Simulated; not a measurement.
{"formula": "PrRh2Ge2", "space_group": "I4/mmm", "property": "surface energy and work function", "of": {"face": "(1 0 1)", "terminations": ["Pr, with Rh at 0.97 Å beneath it as cut", "Rh, with Ge at 0.48 Å beneath it as cut"]}, "method": {"name": "r²SCAN on a slab", "program": "our DFT code", "known_error": "In our r²SCAN tests, work functions were 0.2 eV too low on average and up to 0.7 (37 faces of 16 crystals), and five elements' mean surface energies within 21% of measurement; compounds' are untested."}, "notes": ["The surface stress is rough: in our test on one face of a metal, it went from 0.8 to 1.9 N/m with the mesh and the thickness.", "The cut breaks 17.0 Pr–Ge (3.23 Å), 17.0 Pr–Rh (3.36 Å), 8.5 Rh–Ge (2.46 Å) and 8.5 Rh–Rh (2.94 Å) bonds per nm², for the two new faces together.", "The slab's two sides differ, so its energy and stress are their means, and any pair of numbers is in the order of the terminations.", "The slab is bare and stoichiometric. A learned potential (PET-OMat) chose its cut and starting positions, from which r²SCAN relaxed it, with its middle held. A reconstruction may have been missed, and no other thickness was tried.", "The remaining notes are on the crystal's structure and ground state.", "Pr is calculated as trivalent, with its 4f electrons held in the core, so their moment and levels are left out. Its PAW file is pslibrary's, regenerated with an added f projector that was set by agreement with VASP."], "caution": "The crystal's structure or ground state is in some doubt; see the notes after the results.", "values": {"mean_surface_energy_J_per_m2": 1.61, "work_function_eV": [2.42, 4.81], "mean_tensile_surface_stress_averaged_over_directions_N_per_m": 1.1, "outer_atoms_move_out_from_slab_middle_A": [{"Pr": -0.19}, {"Rh": -0.29}]}, "structure": {"cell": {"a": 4.165, "c": 10.539}, "sites": [["Pr", "2a", 0, 0, 0], ["Rh", "4d", 0, 0.5, 0.25], ["Ge", "4e", 0, 0, 0.3739]], "relaxed_in": "r²SCAN", "starting_structure": "a measured one from the Crystallography Open Database", "slab": {"atoms": 20, "thickness_A": 15.5, "surface_cell": {"a": 4.16, "b": 6.04, "gamma": 110.2}}}, "ground_state": {"method": "r²SCAN", "program": "our DFT code", "energy_above_hull_meV_per_atom": 0, "magnetic_order_without_4f_moments": "none"}, "notes_on_the_results": {"notes": ["Another cut of this face gives 1.59 J/m².", "The remaining notes are on the crystal's structure and ground state.", "Learned potentials relaxed some other structures of this formula and put them higher, and DFT didn't calculate them, so one may still be lower."]}, "run_times": {"this_property": ["The learned potential PET-OMat, first guess at the structure, which DFT may not use (5 atoms): 7 s on 4 vCPUs (AMD EPYC).", "The learned potential PET-OMat, screening and relaxations of candidate slabs, 3 runs (at most 112 atoms): from 27 s (1 face) to 2.2 min (13 faces) on 16 vCPUs (AMD EPYC), summing to 3.2 min.", "Our DFT code, r²SCAN relaxation in a fixed cell, 5 runs (cell with vacuum): from 17 s (15 atoms, 81 k-points, 5 steps) to 93 s (40 atoms, 36 k-points, 6 steps) on 16 vCPUs (AMD EPYC), summing to 4.5 min.", "Our DFT code, r²SCAN single point, 4 runs: from 17 s (5 atoms, 13×13×13 k-mesh) to 67 s (5 atoms, 2,275 k-points) on 4 vCPUs (AMD EPYC), summing to 3.1 min.", "Our DFT code, r²SCAN single point, 6 runs: from 23 s (10 atoms, 1,300 k-points) to 67 s (40 atoms, 65 k-points, cell with vacuum) on 16 vCPUs (AMD EPYC), summing to 4.6 min.", "Together these used 3.5 vCPU-hours.", "These runs were for 5 cuts of its faces together."]}}